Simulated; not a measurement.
{"material": "amorphous SiO₂/largely crystalline HfO₂ with an oxide layer of 75% Yb and 25% Ti", "family": "dipole layers between amorphous silica and largely crystalline hafnia", "design": {"dopant": "Ti", "codopant": "Yb", "share": 75}, "added_cations_1e14_per_cm2": {"Ti": 1.81, "Yb": 5.44}, "method": "Learned potentials made this structure. NEP89 quenched the two films, and PET-MAD relaxed them, and then, with every mass set to 25 u, melted the middle of the stack at 5000 K, held it at 3200 K for 4.5 ps, cooled it to 1400 K in 9 ps and then to 100 K, and relaxed it. r²SCAN in VASP at 420 eV (PAW, Γ point, dipole correction) then relaxed it for up to 12 steps, towards 0.12 eV/Å. Atoms tagged 0 stayed where the potentials put them, and those tagged 2 moved as one body. A threshold shift is the vacuum step of a blank, which is the same stack with a layer of HfO₂, less this stack's. The learned potential is poor for open 4f shells, so it melted Lu in place of Yb, and only the DFT relaxation tells the two apart. There Yb is trivalent, with its 4f electrons held in the core, so their levels are left out of the gap. Our DFT code has no PAW file of Eu, Gd or Yb with 4f in the core, so VASP calculated these cells. The undoped ones are our DFT code's.", "check_against_measurements": "This method missed its check: for six elements, differences between mean shifts were 0.32 V off, where 0.25 was allowed and predicting no change gives 0.44. That supports a large change's direction, and not its size. The other quantities are unchecked. Measured with Ti alone, in other stacks: about +0.25 V for 1 nm of its oxide (Maeng et al., Applied Physics Letters 96, 082905, 2010). No measured shift was compared for Yb.", "limits": "There is no silicon channel, gate metal or fixed charge, and the layer was put at the interface by hand. The potentials have no explicit long-range electrostatics. PET-MAD's energies favour large dipoles more than r²SCAN's do, so it probably exaggerates differences between layers. The slab's free faces can set its gap. The melt's height is fixed by an assumed volume for each oxide, which the added thickness mostly repeats.", "note": "This is one small glass. Its step scatters from glass to glass by 0.6 to 1.2 V, depending on the layer, so only the mean of many is a prediction. A state's shares are of its weight inside VASP's PAW spheres, and another division would give other shares.", "zero_of_the_shifts": "The blank only adds HfO₂ to HfO₂, which should shift nothing, yet its vacuum step lies 0.26 ± 0.05 V from that of the stack with no layer, for an unknown cause. So the zero of these shifts is unsure by about that much, and those from the blank were mostly more negative than the measured ones. This layer's mean shift is negative from the blank and positive from the stack with no layer, so the calculation doesn't show which way it moves a threshold.", "threshold_shift_of_all_cells_V": {"mean": -0.137, "standard_error": 0.068, "cells": 126, "mean_from_the_stack_with_no_layer": 0.123}, "r2SCAN": {"vacuum_step_hafnia_less_silica_eV": -2.326, "slab_gap_eV": 3.653, "highest_filled_state_shares": {"O": 0.93, "Si": 0.01, "Hf": 0.01, "Yb": 0.05, "Ti": 0.0}, "lowest_empty_state_shares": {"O": 0.13, "Si": 0.0, "Hf": 0.85, "Yb": 0.0, "Ti": 0.01}, "threshold_shift_V": 0.903, "largest_force_left_eV_per_angstrom": 0.352, "dopants": {"Ti": {"effective_coordination_number": 4.03, "oxygen_bond_angstrom": 1.84, "share_of_its_oxygens_on_Si": 0.38, "share_of_its_oxygens_on_Hf": 0.38}, "Yb": {"effective_coordination_number": 4.87, "oxygen_bond_angstrom": 2.184, "share_of_its_oxygens_on_Si": 0.57, "share_of_its_oxygens_on_Hf": 0.5}}, "Si_O_Si_bridges": 38, "oxygens_on_one_Si": 20, "O_O_bonds": 0}, "structure_from_the_learned_potentials": {"cell_angstrom": [10.5, 10.5, 29.0], "elements": "O O Si O O O O O O Si Si O Si Si Si O O O Si O O O Si O O O Si Si O O Si O O O Si O Si O O Si O O O O O Si O Si O Si Si O O Si Si Si O O O O O Si O O O O Si Si O O O O Hf Hf O Hf O O Hf O Hf O O Hf Hf O Hf O Hf O O O O O O Hf O O O O O Hf O Hf O O Hf Hf O O Hf O O O O O O O O O Hf O O O O Hf O O Hf Hf Hf O O Hf O Hf Hf O O O O O Hf O Yb O Yb Yb Yb Yb Yb O O Ti O O O O O O O O O Ti O", "tags": "100001000111110101000100000111101001000111011101100111001001000100101010111212121111222121222211111122111121212122212122121122121111222222221122111111111111111111111", "positions_angstrom": [[5.128, 4.39, 10.247], [2.27, 1.735, 8.496], [4.449, 5.534, 6.299], [8.019, 7.15, 5.306], [8.524, 3.012, 6.531], [0.708, 4.643, 10.502], [5.318, 6.712, 5.558], [0.569, 9.319, 8.746], [6.514, 10.289, 7.796], [2.713, 0.702, 9.742], [2.955, 2.566, 16.499], [5.814, 8.553, 9.779], [0.223, 0.913, 11.719], [2.143, 7.53, 16.473], [6.81, 8.898, 8.614], [9.171, 0.114, 11.658], [5.598, 1.404, 5.933], [8.335, 9.092, 9.279], [6.651, 0.181, 6.198], [6.735, 7.722, 7.504], [9.37, 0.597, 7.95], [4.942, 1.248, 13.254], [8.494, 4.187, 7.643], [1.124, 5.967, 8.422], [9.398, 8.479, 6.997], [2.342, 7.92, 7.275], [1.857, 1.486, 6.908], [9.939, 3.693, 10.277], [3.962, 1.082, 10.699], [2.149, 3.221, 15.302], [7.757, 0.722, 12.392], [7.057, 4.287, 8.344], [3.96, 3.722, 17.14], [2.818, 5.676, 6.205], [5.484, 4.293, 8.688], [3.691, 4.679, 12.585], [4.62, 2.615, 6.431], [8.17, 0.663, 5.762], [8.886, 5.684, 7.227], [5.597, 8.146, 11.358], [0.772, 7.597, 15.668], [4.776, 6.762, 11.388], [1.88, 10.378, 6.677], [7.491, 0.048, 13.834], [10.271, 2.337, 11.083], [0.716, 6.187, 9.988], [4.791, 5.529, 7.894], [1.415, 7.236, 12.596], [7.064, 7.949, 11.985], [1.972, 9.331, 7.91], [1.638, 6.504, 6.955], [8.658, 4.393, 10.991], [0.661, 0.625, 13.214], [4.893, 5.171, 11.674], [9.27, 1.555, 6.627], [6.573, 7.714, 5.884], [9.806, 6.926, 10.113], [0.367, 1.914, 6.35], [4.869, 4.063, 5.699], [6.558, 0.503, 11.32], [4.868, 2.918, 8.033], [9.285, 6.987, 6.345], [3.149, 9.836, 8.902], [6.248, 4.877, 12.541], [9.59, 3.572, 8.671], [6.321, 9.27, 5.412], [4.973, 0.464, 11.858], [9.541, 9.507, 8.253], [1.405, 0.427, 10.697], [3.066, 2.214, 6.111], [1.739, 6.964, 11.017], [0.346, 6.641, 5.953], [4.884, 2.388, 19.787], [8.389, 2.468, 19.599], [1.739, 7.044, 18.021], [3.219, 0.728, 22.157], [6.744, 6.3, 20.081], [8.469, 9.82, 21.678], [5.115, 7.533, 19.698], [6.718, 7.415, 23.691], [10.106, 10.288, 18.349], [6.513, 10.368, 16.378], [10.125, 3.554, 19.762], [8.414, 10.021, 15.66], [10.218, 5.976, 22.168], [3.215, 4.602, 23.642], [8.472, 3.311, 23.264], [8.366, 6.279, 18.028], [4.97, 8.563, 23.262], [8.402, 1.808, 15.486], [1.47, 7.092, 21.876], [4.967, 1.847, 21.871], [4.969, 7.094, 21.873], [3.217, 9.852, 23.625], [6.692, 3.788, 15.964], [8.401, 7.602, 19.496], [3.138, 1.174, 20.066], [2.071, 1.826, 17.761], [6.768, 8.763, 19.76], [10.037, 8.811, 19.771], [10.217, 7.414, 23.691], [3.219, 5.975, 22.168], [3.183, 6.714, 20.055], [1.547, 2.694, 19.642], [3.04, 6.2, 16.135], [10.398, 1.123, 19.921], [6.718, 5.978, 22.165], [3.309, 10.478, 17.774], [10.223, 2.162, 23.684], [1.659, 9.641, 18.716], [8.469, 8.566, 23.263], [1.417, 4.31, 18.238], [8.474, 4.57, 21.685], [1.473, 1.846, 21.866], [1.464, 9.818, 21.678], [6.706, 1.074, 20.127], [6.721, 9.858, 23.634], [4.994, 6.252, 18.157], [4.974, 9.819, 21.679], [10.224, 4.604, 23.642], [1.345, 7.94, 19.821], [3.219, 2.158, 23.691], [6.556, 3.504, 19.436], [10.318, 6.37, 19.929], [4.964, 4.568, 21.685], [4.968, 3.311, 23.266], [8.389, 1.01, 18.256], [6.719, 4.605, 23.636], [3.166, 5.301, 18.185], [6.623, 10.306, 18.428], [10.02, 4.996, 18.234], [3.375, 3.766, 19.688], [8.467, 7.095, 21.874], [10.221, 0.727, 22.158], [6.719, 2.164, 23.687], [1.469, 8.562, 23.262], [6.719, 0.729, 22.159], [3.221, 7.412, 23.694], [10.218, 9.856, 23.633], [8.47, 1.846, 21.871], [8.771, 8.314, 14.909], [4.619, 9.142, 18.534], [1.472, 3.311, 23.264], [1.469, 4.567, 21.683], [6.657, 4.908, 17.882], [8.548, 3.62, 17.83], [5.924, 1.503, 15.077], [2.685, 4.942, 14.331], [1.123, 9.489, 14.497], [9.771, 6.472, 14.674], [8.954, 8.329, 11.373], [8.646, 4.623, 14.08], [1.04, 5.839, 13.417], [7.829, 4.09, 12.55], [9.942, 4.932, 16.217], [2.428, 8.13, 13.448], [10.472, 8.041, 12.837], [10.364, 10.33, 16.339], [8.413, 9.086, 17.835], [5.035, 1.182, 18.234], [3.799, 1.228, 16.045], [4.708, 9.354, 11.983], [7.823, 2.302, 12.704], [8.483, 3.537, 15.771], [2.752, 9.045, 16.322]]}, "structure_after_r2SCAN": {"cell_angstrom": [10.5, 10.5, 29.0], "elements": "O O Si O O O O O O Si Si O Si Si Si O O O Si O O O Si O O O Si Si O O Si O O O Si O Si O O Si O O O O O Si O Si O Si Si O O Si Si Si O O O O O Si O O O O Si Si O O O O Hf Hf O Hf O O Hf O Hf O O Hf Hf O Hf O Hf O O O O O O Hf O O O O O Hf O Hf O O Hf Hf O O Hf O O O O O O O O O Hf O O O O Hf O O Hf Hf Hf O O Hf O Hf Hf O O O O O Hf O Yb O Yb Yb Yb Yb Yb O O Ti O O O O O O O O O Ti O", "tags": "100001000111110101000100000111101001000111011101100111001001000100101010111212121111222121222211111122111121212122212122121122121111222222221122111111111111111111111", "positions_angstrom": [[5.2, 4.404, 10.254], [2.27, 1.735, 8.496], [4.449, 5.534, 6.299], [8.019, 7.15, 5.306], [8.524, 3.012, 6.531], [0.706, 4.685, 10.516], [5.318, 6.712, 5.558], [0.569, 9.319, 8.746], [6.514, 10.289, 7.796], [2.757, 0.718, 9.709], [2.91, 2.212, 15.982], [5.777, 8.54, 9.746], [0.244, 0.936, 11.615], [2.391, 7.417, 16.09], [6.81, 8.898, 8.614], [9.222, 0.166, 11.427], [5.598, 1.404, 5.933], [8.333, 9.079, 9.279], [6.651, 0.181, 6.198], [6.735, 7.722, 7.504], [9.37, 0.597, 7.95], [5.106, 1.301, 13.148], [8.494, 4.187, 7.643], [1.124, 5.967, 8.422], [9.398, 8.479, 6.997], [2.342, 7.92, 7.275], [1.857, 1.486, 6.908], [9.947, 3.732, 10.259], [4.004, 1.125, 10.654], [1.934, 2.631, 14.821], [7.832, 0.762, 12.166], [7.057, 4.287, 8.344], [3.837, 3.565, 16.228], [2.818, 5.676, 6.205], [5.484, 4.293, 8.688], [3.692, 4.542, 12.461], [4.62, 2.615, 6.431], [8.17, 0.663, 5.762], [8.886, 5.684, 7.227], [5.609, 8.139, 11.328], [0.967, 7.68, 15.428], [4.756, 6.769, 11.417], [1.88, 10.378, 6.677], [7.683, -0.03, 13.566], [10.308, 2.4, 11.092], [0.752, 6.216, 9.97], [4.791, 5.529, 7.894], [1.57, 7.276, 12.471], [7.088, 7.926, 11.908], [1.972, 9.331, 7.91], [1.638, 6.504, 6.955], [8.632, 4.428, 10.928], [0.632, 0.58, 13.108], [4.908, 5.175, 11.662], [9.27, 1.555, 6.627], [6.573, 7.714, 5.884], [9.857, 6.974, 10.142], [0.367, 1.914, 6.35], [4.869, 4.063, 5.699], [6.61, 0.559, 11.124], [4.868, 2.918, 8.033], [9.285, 6.987, 6.345], [3.149, 9.836, 8.902], [6.239, 4.932, 12.595], [9.59, 3.572, 8.671], [6.321, 9.27, 5.412], [5.061, 0.505, 11.752], [9.541, 9.507, 8.253], [1.449, 0.457, 10.65], [3.066, 2.214, 6.111], [1.853, 7.002, 10.89], [0.346, 6.641, 5.953], [5.307, 2.209, 19.371], [8.8, 2.297, 19.218], [2.095, 6.831, 17.635], [3.605, 0.575, 21.722], [7.11, 6.109, 19.63], [8.855, 9.667, 21.243], [5.454, 7.332, 19.254], [7.104, 7.262, 23.256], [10.464, 10.134, 17.973], [6.843, 10.249, 16.07], [10.524, 3.374, 19.412], [8.666, 9.846, 15.292], [10.604, 5.823, 21.733], [3.601, 4.449, 23.207], [8.858, 3.158, 22.83], [8.812, 6.174, 17.636], [5.356, 8.41, 22.827], [8.719, 1.698, 15.188], [1.856, 6.939, 21.441], [5.353, 1.694, 21.436], [5.355, 6.941, 21.438], [3.603, 9.699, 23.19], [6.997, 3.602, 15.778], [8.78, 7.493, 19.108], [3.542, 1.015, 19.643], [2.23, 1.612, 17.412], [7.106, 8.559, 19.397], [10.425, 8.637, 19.364], [10.603, 7.261, 23.256], [3.605, 5.822, 21.733], [3.56, 6.619, 19.681], [1.922, 2.538, 19.248], [3.194, 6.059, 15.647], [10.771, 0.954, 19.549], [7.104, 5.825, 21.73], [3.662, 10.316, 17.468], [10.609, 2.009, 23.25], [2.02, 9.462, 18.351], [8.855, 8.413, 22.828], [1.793, 4.173, 17.968], [8.86, 4.417, 21.25], [1.859, 1.693, 21.431], [1.85, 9.665, 21.243], [7.068, 0.884, 19.718], [7.107, 9.705, 23.199], [5.302, 6.021, 17.726], [5.36, 9.666, 21.244], [10.61, 4.451, 23.208], [1.73, 7.755, 19.419], [3.605, 2.005, 23.256], [6.978, 3.315, 19.091], [10.695, 6.21, 19.566], [5.35, 4.415, 21.251], [5.354, 3.158, 22.832], [8.768, 0.863, 17.888], [7.105, 4.452, 23.201], [3.504, 5.08, 17.536], [6.983, 10.124, 18.074], [10.435, 4.856, 17.9], [3.89, 3.564, 19.004], [8.853, 6.942, 21.439], [10.607, 0.574, 21.723], [7.105, 2.011, 23.252], [1.855, 8.409, 22.828], [7.105, 0.576, 21.725], [3.607, 7.259, 23.259], [10.604, 9.703, 23.198], [8.856, 1.693, 21.437], [8.672, 8.054, 14.718], [5.009, 9.002, 18.177], [1.858, 3.158, 22.829], [1.855, 4.414, 21.248], [7.11, 4.842, 17.639], [8.955, 3.515, 17.512], [6.239, 1.463, 14.891], [2.583, 4.551, 14.139], [1.578, 9.638, 14.318], [9.985, 6.448, 14.484], [8.988, 8.339, 11.387], [8.839, 4.602, 13.925], [1.218, 5.865, 13.262], [7.819, 4.127, 12.487], [10.453, 4.784, 15.898], [2.627, 8.196, 13.224], [10.616, 8.055, 12.755], [10.615, 10.166, 15.972], [8.74, 8.959, 17.534], [5.406, 1.078, 17.769], [3.885, 0.924, 15.688], [4.799, 9.411, 11.947], [7.791, 2.315, 12.631], [8.829, 3.406, 15.501], [3.131, 8.87, 16.05]]}, "run_times": ["melt and quench of 2 cells with the learned potential PET-MAD, 64 runs (165 atoms): 2,220 to 6,643 s each on 4 vCPUs (AMD EPYC, Intel Xeon).", "r²SCAN relaxation in VASP, 127 runs (165 atoms): 1,233 to 15,288 s each on 16 vCPUs (AMD EPYC, Intel Xeon).", "HSE06 single point in VASP, 4 runs (165 atoms): 1,239 to 1,842 s each on 16 vCPUs (AMD EPYC, Intel Xeon)."]}